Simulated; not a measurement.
{"formula": "BaCuB2O5", "space_group": "C2", "property": "relaxed structure and ground state", "method": {"name": "PBE0", "program": "dft", "in_general": "The crystal is relaxed with density functional theory in a plane-wave PAW code, using PBE0, a hybrid functional with a quarter of exact exchange, with spin. DFT starts from a learned potential's guess (PET-MAD or PET-OMat) where that lies near the starting structure, and from the starting structure too where the guess goes far. A few collinear magnetic orders are tried wherever a moment survives, and the relaxation keeps the starting symmetry unless such an order lowers it. All this is at 0 K, for perfectly ordered crystals, without zero-point energy, spin–orbit coupling, a Hubbard U or long-range dispersion forces. Here r²SCAN relaxes each crystal first and searches its magnetic orders. PBE0 then relaxes it again on a coarser k-mesh, and its energy is corrected to the usual mesh by the change that r²SCAN shows between the two. In HSE06, where we tested it, that leaves an error of about 2 meV per atom in an insulator, and up to 20 in a metal. Where both functionals give a crystal no moments and a gap of over 0.15 eV, and r²SCAN shows that the coarser mesh displaces its structure, that is corrected in the same way."}, "values": {"volume_Å3_per_atom": 13.3, "density_g_per_cm3": 4.2, "formation_energy_eV_per_atom": -2.351, "band_gap_eV": 4.66, "least_direct_gap_eV": 5.05, "magnetic_order": "ferromagnetic", "net_spin_moment_μB_per_formula_unit": 1.0, "largest_atomic_spin_moment_μB": 0.75}, "structure": {"cell": {"a": 6.461, "b": 9.177, "c": 4.062, "beta": 96.28}, "sites": [["Ba", "2a", 0, 0, 0], ["Cu", "2b", 0, 0.5888, 0.5], ["B", "4c", 0.1796, 0.3044, 0.4058], ["O", "2b", 0, 0.2354, 0.5], ["O", "4c", 0.1877, 0.7234, 0.7517], ["O", "4c", 0.2166, 0.4478, 0.4697]], "relaxed_in": "PBE0", "starting_structure": "a measured one from the Crystallography Open Database", "before_relaxation": {"space_group": "C2", "cell": {"a": 6.485, "b": 9.165, "c": 3.971, "beta": 96.14}, "sites": [["Ba", "2a", 0, 0, 0], ["Cu", "2b", 0, 0.5898, 0.5], ["B", "4c", 0.1792, 0.3087, 0.4], ["O", "2b", 0, 0.238, 0.5], ["O", "4c", 0.1868, 0.7279, 0.757], ["O", "4c", 0.2137, 0.4529, 0.465]]}}, "measured": ["Measured at an unlisted temperature: a = 6.485 Å, b = 9.165 Å, c = 3.971 Å and β = 96.14° (Smith and Keszler, Journal of Solid State Chemistry, 1997; COD 1510883). The relaxed volume is 2.0% larger. In the measured cell, the relaxed fractional coordinates put every atom within 0.04 Å of its measured place."], "notes_on_the_results": {"notes": ["Relaxed BaCuB₂O₅: space group C2, 9 atoms in the primitive cell, 13.30 Å³ per atom, 4.20 g/cm³", "Neighbours: Ba has 10 O at 2.71 to 3.03 Å. Cu has 4 O (2 at 1.92 and 2 at 1.94 Å) [CuO₄, with angles of 93, 95, 101 and 144°]. B has 3 O (1 at 1.35, 1 at 1.36 and 1 at 1.41 Å). O1 has 2 B at 1.41 Å (127° apart) and 2 Ba at 2.96 Å. O2 has 1 B at 1.35 Å, 1 Cu at 1.94 Å (B–O–Cu 120°) and 2 Ba at 2.97 and 3.03 Å. O3 has 1 B at 1.36 Å, 1 Cu at 1.92 Å (B–O–Cu 123°) and 2 Ba at 2.71 and 2.83 Å. The shortest Ba–B distance is 3.31 Å and Ba–Cu 3.71 Å.", "Formation energy: −2.351 eV per atom, from bcc Ba (space group Im-3m), fcc Cu (space group Fm-3m), α-rhombohedral B (space group R-3m) and O₂ molecules.", "Magnetism: undecided, since PBE0 can't rank its best parallel and opposed orders. The results here are for the one that is ferromagnetic, with a net moment of 1.00 μB per formula unit (μ₀M = 0.097 T). The moments within atomic spheres, whose radii are about 0.4 of each atom's shortest bond and so grow with it, are Cu 0.75, O2 0.04, O3 0.05 μB. r²SCAN searched the magnetic orders from nine collinear starts, and its best with opposed spins was then relaxed in PBE0, as were parallel spins. In PBE0 it lies 0.1 meV per Cu below them, which is too little to rank them. In r²SCAN itself, the best order with opposed spins lies 0.3 meV per Cu below parallel spins.", "r²SCAN had relaxed the crystal to 13.16 Å³ per atom.", "Band gap (PBE0): 4.66 eV, from the top of the valence bands at the zone-boundary point k = (0, 1, 0) in the majority spin to the bottom of the conduction bands at a point near k = (0.28, 0, 0.09) in the other. The least direct gap within one spin is 5.05 eV, at Γ. On this structure r²SCAN's gap is 1.58 eV, and its least direct gap within one spin is 1.91 eV. Here k is in the reciprocal axes of the conventional cell."]}, "run_times": {"this_calculation": ["r²SCAN single point, 11 runs: from 6 s (9 atoms, 54 k-points, light settings) to 49 s (18 atoms, 32 k-points, spin-polarised, light settings) on 4 vCPUs (Intel Xeon), summing to 4.6 min.", "r²SCAN single point, 7 runs (spin-polarised): from 11 s (36 atoms, 16 k-points, light settings) to 30 s (18 atoms, 160 k-points) on 16 vCPUs, summing to 2.0 min.", "r²SCAN relaxation (9 atoms, 80 k-points, spin-polarised, 6 steps): 19 s on 16 vCPUs (AMD EPYC).", "PBE0 single point, 4 runs (spin-polarised): from 68 s (9 atoms, 48 k-points) to 2.9 min (18 atoms, 24 k-points) on 16 vCPUs, summing to 7.6 min.", "PBEsol+U single point, 4 runs (spin-polarised): from 9 s (9 atoms, 24 k-points) to 12 s (18 atoms, 12 k-points) on 4 vCPUs (Intel Xeon), summing to 41 s.", "PBEsol+U search for the lowest filling of the orbitals, 2 runs (spin-polarised, light settings): 7 s (9 atoms, 24 k-points) and 10 s (18 atoms, 12 k-points) on 4 vCPUs (Intel Xeon).", "PBE0 relaxation, 2 runs (spin-polarised, 7 steps): 8.4 min (9 atoms, 48 k-points) and 30 min (18 atoms, 24 k-points) on 16 vCPUs.", "r²SCAN single point with band energies, 3 runs (9 atoms, 324 k-points, spin-polarised): from 13 s (bands at 10 k-points) to 41 s (bands at 174 k-points) on 16 vCPUs, summing to 92 s.", "PBE0 single point with band energies (9 atoms, 75 k-points, bands at 3 k-points, spin-polarised): 62 s on 16 vCPUs (AMD EPYC).", "Together these used 14 vCPU-hours."]}}